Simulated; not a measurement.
{"formula": "C14H10N2O", "space_group": "P-1", "property": "electric field gradients and quadrupole couplings", "method": {"name": "r²SCAN+rVV10", "program": "dft", "known_error": "In our tests on 74 crystals, 83 quadrupole couplings of various elements lay typically 10% from the measured ones, and within 25% four times in five, though small ones can be far off."}, "notes": ["The gradients are for atoms at rest. Vzz is the tensor's principal value of largest size. A coupling is the size of eQVzz/h, for the isotope's tabulated quadrupole moment Q (Stone, IAEA, INDC(NDS)-0833, 2021). A site's number counts its element's sites in the structure's order.", "Our tests had no ²H, and no ¹⁴N in a molecule. Where water or a CH₃, NH₃ or NH₄ group turns, a measured coupling is an average, and can be far smaller.", "The remaining notes are on the crystal's structure and ground state.", "In a crystal of molecules, the gap in r²SCAN+rVV10 was typically 35 to 45% narrower than by G₀W₀ in our tests."], "caution": "Some of these results are doubtful; see the notes after them.", "structure": {"cell": {"a": 7.802, "b": 8.614, "c": 8.761, "alpha": 67.04, "beta": 73.76, "gamma": 74.84}, "sites": [["C", "2i", 0.0026, 0.3322, 0.2183], ["C", "2i", 0.0464, 0.9311, 0.7889], ["C", "2i", 0.0517, 0.5148, 0.7412], ["C", "2i", 0.0635, 0.5961, 0.2152], ["C", "2i", 0.11, 0.7912, 0.7345], ["C", "2i", 0.1295, 0.0446, 0.1171], ["C", "2i", 0.179, 0.3061, 0.121], ["C", "2i", 0.245, 0.5657, 0.1226], ["C", "2i", 0.2428, 0.1607, 0.0733], ["C", "2i", 0.2911, 0.7762, 0.625], ["C", "2i", 0.3194, 0.743, 0.475], ["C", "2i", 0.392, 0.2082, 0.4455], ["C", "2i", 0.4412, 0.8015, 0.6638], ["C", "2i", 0.4918, 0.7343, 0.3752], ["H", "2i", 0.0195, 0.711, 0.248], ["H", "2i", 0.1333, 0.0249, 0.7531], ["H", "2i", 0.188, 0.484, 0.6743], ["H", "2i", 0.18, 0.9315, 0.0807], ["H", "2i", 0.2084, 0.7267, 0.4342], ["H", "2i", 0.2745, 0.1864, 0.4181], ["H", "2i", 0.38, 0.1414, 0.0024], ["H", "2i", 0.4205, 0.3992, 0.01], ["H", "2i", 0.4272, 0.8281, 0.7783], ["H", "2i", 0.4866, 0.2939, 0.7398], ["O", "2i", 0.3594, 0.6601, 0.0839], ["N", "2i", 0.2888, 0.4245, 0.0752], ["N", "2i", 0.3641, 0.2418, 0.5878]], "relaxed_in": "r²SCAN+rVV10", "starting_structure": "a measured one from the Crystallography Open Database"}, "values": {"sites": {"C1": {"Vzz_1e21_V_per_m2": 1.86, "asymmetry": 0.13}, "C2": {"Vzz_1e21_V_per_m2": 2.61, "asymmetry": 0.07}, "C3": {"Vzz_1e21_V_per_m2": 4.03, "asymmetry": 0.26}, "C4": {"Vzz_1e21_V_per_m2": 2.26, "asymmetry": 0.52}, "C5": {"Vzz_1e21_V_per_m2": 2.56, "asymmetry": 0.46}, "C6": {"Vzz_1e21_V_per_m2": 3.5, "asymmetry": 0.07}, "C7": {"Vzz_1e21_V_per_m2": -2.91, "asymmetry": 0.49}, "C8": {"Vzz_1e21_V_per_m2": 2.99, "asymmetry": 0.86}, "C9": {"Vzz_1e21_V_per_m2": 2.14, "asymmetry": 0.44}, "C10": {"Vzz_1e21_V_per_m2": 3.26, "asymmetry": 0.33}, "C11": {"Vzz_1e21_V_per_m2": 2.76, "asymmetry": 0.21}, "C12": {"Vzz_1e21_V_per_m2": 2.98, "asymmetry": 0.51}, "C13": {"Vzz_1e21_V_per_m2": 2.8, "asymmetry": 0.13}, "C14": {"Vzz_1e21_V_per_m2": 3.11, "asymmetry": 0.56}, "H1": {"Vzz_1e21_V_per_m2": 2.94, "asymmetry": 0.05, "isotope": "2H", "quadrupole_coupling_size_MHz": 0.203, "highest_NQR_line_MHz": 0.155}, "H2": {"Vzz_1e21_V_per_m2": 2.75, "asymmetry": 0.08, "isotope": "2H", "quadrupole_coupling_size_MHz": 0.19, "highest_NQR_line_MHz": 0.146}, "H3": {"Vzz_1e21_V_per_m2": 2.82, "asymmetry": 0.02, "isotope": "2H", "quadrupole_coupling_size_MHz": 0.195, "highest_NQR_line_MHz": 0.147}, "H4": {"Vzz_1e21_V_per_m2": 2.75, "asymmetry": 0.07, "isotope": "2H", "quadrupole_coupling_size_MHz": 0.19, "highest_NQR_line_MHz": 0.146}, "H5": {"Vzz_1e21_V_per_m2": 2.89, "asymmetry": 0.06, "isotope": "2H", "quadrupole_coupling_size_MHz": 0.2, "highest_NQR_line_MHz": 0.153}, "H6": {"Vzz_1e21_V_per_m2": 2.79, "asymmetry": 0.07, "isotope": "2H", "quadrupole_coupling_size_MHz": 0.193, "highest_NQR_line_MHz": 0.148}, "H7": {"Vzz_1e21_V_per_m2": 2.87, "asymmetry": 0.08, "isotope": "2H", "quadrupole_coupling_size_MHz": 0.198, "highest_NQR_line_MHz": 0.153}, "H8": {"Vzz_1e21_V_per_m2": 2.36, "asymmetry": 0.23, "isotope": "2H", "quadrupole_coupling_size_MHz": 0.163, "highest_NQR_line_MHz": 0.132}, "H9": {"Vzz_1e21_V_per_m2": 2.84, "asymmetry": 0.07, "isotope": "2H", "quadrupole_coupling_size_MHz": 0.196, "highest_NQR_line_MHz": 0.15}, "H10": {"Vzz_1e21_V_per_m2": 2.79, "asymmetry": 0.06, "isotope": "2H", "quadrupole_coupling_size_MHz": 0.193, "highest_NQR_line_MHz": 0.147}, "O": {"Vzz_1e21_V_per_m2": -12.8, "asymmetry": 0.71, "isotope": "17O", "quadrupole_coupling_size_MHz": 7.95, "highest_NQR_line_MHz": 2.21}, "N1": {"Vzz_1e21_V_per_m2": -4.83, "asymmetry": 0.66, "Vzz_axis": "at 87° to the line to its nearest atom, an H", "isotope": "14N", "quadrupole_coupling_size_MHz": 2.39, "highest_NQR_line_MHz": 2.18}, "N2": {"Vzz_1e21_V_per_m2": -9.69, "asymmetry": 0.33, "Vzz_axis": "at 58° to its shortest bond (to C)", "isotope": "14N", "quadrupole_coupling_size_MHz": 4.79, "highest_NQR_line_MHz": 3.99}}}, "ground_state": {"method": "r²SCAN+rVV10", "program": "dft", "energy_above_hull_meV_per_atom": 184, "magnetic_order": "none"}, "notes_on_the_results": {"notes": ["By Löwdin's projections, N1's p orbital along the axis of Vzz holds 1.52 electrons, and the two across it 1.26 each on average; N2's p orbital along the axis of Vzz holds 1.62 electrons, and the two across it 1.14 each on average. These counts move charge from anions to cations, so they compare only between sites with like neighbours, and to about 0.03 electron. In our tests such counts followed large changes of a gradient, but not always those of about 10%.", "Where the asymmetry is near 1, Vzz's sign and axis say little."]}, "run_times": {"this_property": ["r²SCAN+rVV10 single point with electric field gradients (54 atoms, 80 k-points): 23 s on 16 vCPUs (AMD EPYC).", "r²SCAN+rVV10 single point (54 atoms, 80 k-points): 35 s on 16 vCPUs (AMD EPYC).", "Together these used 15 vCPU-minutes."]}}